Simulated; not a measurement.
{"formula": "CaPt2Sb2", "space_group": "P2_1/m", "property": "Bader charges", "method": {"name": "r²SCAN, with Bader's analysis of the density", "program": "our DFT code", "known_error": "In our tests on over 100 crystals, our DFT code's and VASP's mean charges of an element differed by 0.01 e in the median, and by about 0.3 e at most, in perchlorates, where our DFT code's match a calculation with all the electrons."}, "notes": ["Sites are numbered by element in the order of the structure's list, and are given only where an element's atoms differ by 0.05 e or more.", "A Bader charge is not an oxidation state: in a salt it's usually smaller, and in an alloy it also counts how the atoms share the space.", "Our own script averages the atoms' charges, and gives any maximum of the density on a bond between two like atoms of a non-metal or metalloid to those atoms.", "Electrons between the atoms, as in an electride, count as an atom's unless the density has a maximum there.", "The values leave out spin–orbit coupling."], "structure": {"cell": {"a": 4.924, "b": 4.533, "c": 10.27, "beta": 97.18}, "sites": [["Ca", "2e", 0.2226, 0.25, 0.2646], ["Pt", "2e", 0.2152, 0.25, 0.8751], ["Pt", "2e", 0.68, 0.25, 0.5002], ["Sb", "2e", 0.2049, 0.25, 0.6192], ["Sb", "2e", 0.7429, 0.25, 0.9843]], "relaxed_in": "r²SCAN", "starting_structure": "a calculated one from the Alexandria database"}, "values": {"mean_charges_e": {"Ca": 1.48, "Pt": -1.1, "Sb": 0.36}, "charges_of_unlike_sites_e": {"Pt1": -1.18, "Pt2": -1.01, "Sb1": 0.4, "Sb2": 0.32}, "mean_basin_volumes_Å3": {"Ca": 14.8, "Pt": 25.8, "Sb": 23.6}}, "ground_state": {"method": "r²SCAN", "program": "our DFT code", "energy_above_hull_meV_per_atom": 68, "magnetic_order": "none"}, "run_times": {"this_property": ["Our DFT code, r²SCAN single point with Bader charges (10 atoms, 420 k-points): 20 s on 16 vCPUs (AMD EPYC)."]}}